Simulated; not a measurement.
{"formula": "LiSrAlF6", "space_group": "P-31c", "property": "relaxed structure and ground state", "method": {"name": "vdW-DF3-opt2", "program": "VASP 6.6.1", "in_general": "The crystal is relaxed with density functional theory in VASP, a plane-wave PAW code, using vdW-DF3-opt2, a nonlocal van der Waals functional, with spin. DFT starts from a learned potential's guess (PET-MAD or PET-OMat) where that lies near the starting structure, and from the starting structure too where the guess goes far. A few collinear magnetic orders are tried wherever a moment survives, and the relaxation keeps the starting symmetry unless such an order lowers it. All this is at 0 K, for perfectly ordered crystals, without zero-point energy, spin–orbit coupling or a Hubbard U. VASP gives the energies, forces and stresses, and our own optimiser moves the atoms and the cell, with the stress corrected for the finite cutoff."}, "values": {"volume_Å3_per_atom": 12.77, "density_g_per_cm3": 3.4, "formation_energy_eV_per_atom": -3.742, "band_gap_eV": 7.34, "least_direct_gap_eV": 7.37, "magnetic_order": "none"}, "structure": {"cell": {"a": 5.088, "c": 10.255}, "sites": [["Li", "2c", "1/3", "2/3", 0.25], ["Sr", "2b", 0, 0, 0], ["Al", "2d", "2/3", "1/3", 0.25], ["F", "12i", 0.028, 0.3858, 0.648]], "relaxed_in": "vdW-DF3-opt2", "starting_structure": "a calculated one from the Materials Project", "before_relaxation": {"space_group": "P-31c", "cell": {"a": 5.04, "c": 10.247}, "sites": [["Li", "2c", "1/3", "2/3", 0.25], ["Sr", "2b", 0, 0, 0], ["Al", "2d", "2/3", "1/3", 0.25], ["F", "12i", 0.0279, 0.3861, 0.649]]}}, "notes_on_the_results": {"notes": ["Relaxed LiSrAlF₆: space group P-31c, 18 atoms in the primitive cell, 12.77 Å³ per atom, 3.40 g/cm³", "Neighbours: Li has 6 F at 2.01 Å [LiF₆ octahedron, angles 75 to 95°]. Sr has 6 F at 2.43 Å [SrF₆ octahedron, angles 85 to 95°]. Al has 6 F at 1.82 Å [AlF₆ octahedron, angles 85 to 95°]. F has 1 Al at 1.82 Å, 1 Li at 2.01 Å and 1 Sr at 2.43 Å. The shortest Li–Al distance is 2.94 Å, Li–Sr 3.90 Å and Sr–Al 3.90 Å.", "Formation energy: −3.742 eV per atom, from bcc Li (space group Im-3m), fcc Sr (space group Fm-3m), fcc Al (space group Fm-3m) and F₂ molecules.", "Magnetism: no moments survive from a start with parallel spins.", "Band gap (vdW-DF3-opt2): 7.34 eV, indirect, from a point near k = (0.21, 0.18, 0.32) to Γ. The least direct gap is 7.37 eV, at Γ. Here k is in the reciprocal axes of the conventional cell."]}, "run_times": {"this_calculation": ["VASP, vdW-DF3-opt2 single point, 2 runs (18 atoms): 47 s (32 k-points, spin-polarised, light settings) and 50 s (108 k-points) on 32 vCPUs.", "The learned potential PET-OMat, finite-difference Hessian to precondition DFT's relaxation (18 atoms): 8 s on 4 vCPUs (Intel Xeon).", "VASP, vdW-DF3-opt2 relaxation (18 atoms, 32 k-points, 3 steps): 91 s on 32 vCPUs (AMD EPYC).", "VASP, vdW-DF3-opt2 single point with band energies (18 atoms, 48 k-points, bands at 81 k-points): 2.7 min on 32 vCPUs (Intel Xeon).", "Together these used 3.1 vCPU-hours."]}}